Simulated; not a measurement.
{"formula": "Ba5Te4Se", "space_group": "Immm", "property": "relaxed structure and formation energy", "method": {"name": "r²SCAN+rVV10", "program": "dft", "known_error": "On compounds with a large volume per atom in our tests, it missed measured formation enthalpies by 0.06 eV per atom and volumes by 1.7% on average. Its competing phases and elements may have used one too. Put on one zero, their energies agreed within 0.13 meV per atom in nine of ten, but about one magnetic run in fifty ended in another state."}, "notes": ["A learned potential took the relaxation's first steps, and DFT finished it. No distortion of lower symmetry was looked for, except any that an order of spins or orbitals brings, so the crystal may be unstable against one.", "The values with spin–orbit coupling rest on a further run, with no atom moved. All the others leave it out.", "The hull is built from a list of measured and predicted phases of these elements, in the same method. Most of those were relaxed by a learned potential and then loosely by DFT, which in a few left the potential's cell as it was.", "A label such as Ba1 counts that element's sites, in the structure's order.", "The formation energy is relative to bcc Ba, trigonal Te and trigonal Se.", "Our list of phases has no other structure of this formula, so none was compared.", "The gap in r²SCAN+rVV10 is typically 20 to 30% too narrow, by our tests.", "With spin–orbit coupling a gap in r²SCAN+rVV10 is usually too narrow, so it needn't be nearer the real one than the gap without."], "values": {"formation_energy_eV_per_atom": -2.157, "energy_above_hull_meV_per_atom": 12, "cohesive_energy_eV_per_atom": 4.54, "band_gap_eV": 1.92, "gap_is_direct": false, "least_direct_gap_eV": 2.03, "density_g_per_cm3": 5.08, "volume_Å3_per_atom": 41.74, "magnetic_order": "none", "formation_energy_with_spin_orbit_eV_per_atom": -2.153, "band_gap_with_spin_orbit_eV": 1.68, "least_direct_gap_with_spin_orbit_eV": 1.87, "dimensions_of_bonding": 3, "is_polar": false, "nearest_neighbours_Å": {"Ba–Se": 3.35, "Ba–Te": 3.46}, "neighbours": {"Ba1": "4 Te at 3.46 Å and 2 Se at 3.47 Å [BaTe₄Se₂ octahedron]", "Ba2": "6 Te (2 at 3.48 and 4 at 3.50 Å) [BaTe₆ octahedron]", "Ba3": "2 Se at 3.35 Å and 4 Te (2 at 3.48 and 2 at 3.53 Å) [BaSe₂Te₄ octahedron]", "Te1": "6 Ba (2 at 3.46, 2 at 3.48 and 2 at 3.50 Å)", "Te2": "6 Ba (2 at 3.48, 2 at 3.50 and 2 at 3.53 Å)", "Se": "6 Ba (4 at 3.35 and 2 at 3.47 Å)"}, "lowest_mixture_of_other_formulas": [{"formula": "BaTe", "space_group": "Fm-3m", "share_of_atoms": 0.8, "formation_energy_eV_per_atom": -2.114, "structure_is_from": "the Materials Project"}, {"formula": "BaSe", "space_group": "Fm-3m", "share_of_atoms": 0.2, "formation_energy_eV_per_atom": -2.395, "structure_is_from": "the Materials Project"}], "energy_above_that_mixture_meV_per_atom": 12}, "structure": {"cell": {"a": 4.894, "b": 6.948, "c": 24.544}, "sites": [["Ba", "2a", 0, 0, 0], ["Ba", "4i", 0, 0, 0.2014], ["Ba", "4i", 0, 0, 0.4066], ["Te", "4j", 0.5, 0, 0.0997], ["Te", "4j", 0.5, 0, 0.3032], ["Se", "2d", 0.5, 0, 0.5]], "relaxed_in": "r²SCAN+rVV10", "before_relaxation": {"source": "a calculated one from the Alexandria database", "space_group": "Immm", "cell": {"a": 4.943, "b": 7.018, "c": 24.805}, "sites": [["Ba", "2a", 0, 0, 0], ["Ba", "4i", 0, 0, 0.2013], ["Ba", "4i", 0, 0, 0.4063], ["Te", "4j", 0.5, 0, 0.0996], ["Te", "4j", 0.5, 0, 0.3029], ["Se", "2d", 0.5, 0, 0.5]]}}, "notes_on_the_results": {"notes": ["Through their 4 Te and 2 Se, Ba1 and Ba3 each share edges with 12 Ba, and corners with 6 Ba (Ba–Se/Te–Ba 175 to 180°). Through its 6 Te, Ba2 shares edges with 12 Ba, and corners with 6 Ba (Ba–Te–Ba 176 to 180°).", "The relaxed crystal is itself among the listed phases, one from Alexandria.", "No moments survive from a start with parallel spins.", "The band gap is indirect, from Γ to the zone-boundary point k = (0.5, 0, 0.5). The least direct gap lies at the zone-boundary point k = (0, 0, 1). Here k is in the reciprocal axes of the conventional cell."]}, "run_times": {"relaxation_and_ground_state": ["The learned potential PET-MAD, first guess at the structure, which DFT may not use (10 atoms): 14 s on 4 vCPUs (Intel Xeon).", "r²SCAN+rVV10 single point, 2 runs (10 atoms): 10 s (15 k-points) and 19 s (25 k-points, spin-polarised) on 4 vCPUs (AMD EPYC).", "r²SCAN+rVV10 relaxation (10 atoms, 25 k-points, 5 steps): 27 s on 4 vCPUs (AMD EPYC).", "r²SCAN+rVV10 relaxation (10 atoms, 96 k-points, 2 steps): 9 s on 16 vCPUs (AMD EPYC).", "r²SCAN+rVV10 single point with band energies (10 atoms, 25 k-points, bands at 36 k-points): 10 s on 16 vCPUs (AMD EPYC).", "r²SCAN+rVV10 single point with band energies (10 atoms, 25 k-points, bands at 22 k-points): 18 s on 4 vCPUs (AMD EPYC).", "r²SCAN+rVV10+SOC single point with band energies, 2 runs (10 atoms, 15 k-points): 12 s (bands at 10 k-points) and 17 s (with a search for the band edges over many further k-points) on 16 vCPUs (AMD EPYC).", "Together these used 19 vCPU-minutes."]}}